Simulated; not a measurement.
{"material": "amorphous Hf₀.₈Si₀.₂O₂ on Ge", "family": "amorphous insulators on silicon, germanium and other cubic channels", "design": {"channel": "Ge", "host": "Hf", "guest": "Si", "share": 0.2, "nitrogen": 0}, "what": "one cell of amorphous Hf₀.₈Si₀.₂O₂", "formula": "Hf28O70Si7", "method": "Quenched from the melt with the learned potential PET-MAD, which also gave the vibrations, and relaxed with its cell in r²SCAN (our DFT code). The gap with vibrations is from one snapshot, so its difference from the gap at rest is noisy. A gap is at Γ. It passes over one filled level for every 20 anions, and up to as many empty ones that are spread over fewer than ten atoms. The optical permittivity is from r²SCAN in VASP.", "check_against_measurements": {"summary": "This method failed its check, against internal photoemission from one group on 12 channels and photoemission from seven groups on silicon. Between channels, a change in the insulator's conduction edge over the channel's valence edge was 0.68 eV off (root mean square), where 0.5 was allowed and predicting no change gives 0.70. A change of insulator was 0.69 eV off for electrons, against 0.64, and 0.87 for holes, against 0.92. Without silica, both were about twice as far off as predicting no change. Against internal photoemission, the conduction edges of insulators other than silica lay 0.5 eV too low on silicon, on average, and 0.5 eV too high on germanium. Barriers for holes were 0.7 eV too high on average, and Al₂O₃'s and HfO₂'s on silicon 0.9 to 2.3 eV too high. Nine of the alloy channels weren't compared, SiGe among them. The channel's gap, which the barrier for electrons subtracts, is unchecked, as are the density, the permittivity and the bonds.", "properties": {}}, "caveats": ["By our own rule, a cell is partly crystallised if its cations' strongest Bragg peak is over half a perfect crystal's. Glassy ones have 0.15 to 0.4 of it, and some lie between.", "The hybrid's gaps of these glasses can miss those of real films by about 2 eV either way. Silica's is 9.9 eV against a measured 8.9 (Afanas'ev and Stesmans, 2000)."], "quench_ps": 14.1, "partly_crystallised": false, "density_g_cm3": 7.27, "optical_permittivity_zz": 3.498, "gap_ev": {"r2scan": 4.672, "hse06": 5.751, "dielectric_dependent_pbe0": 6.853, "dielectric_dependent_pbe0_with_vibrations": 6.481}, "cations": {"Hf": {"anions_around": 6.429, "median_bond_angstrom": 2.122}, "Si": {"anions_around": 4.143, "median_bond_angstrom": 1.64}}, "largest_force_left_ev_angstrom": 0.015, "structure_from_learned_potential": {"lattice_angstrom": [[11.337, 0.0, 0.0], [0.0, 11.337, 0.0], [0.0, 0.0, 11.337]], "sites_fractional": [["Hf", 0.4072, 0.0548, 0.6535], ["O", 0.9796, 0.2252, 0.0098], ["Hf", 0.592, 0.5476, 0.2876], ["Si", 0.384, 0.7438, 0.758], ["Hf", 0.7934, 0.8949, 0.8856], ["O", 0.9336, 0.3161, 0.4402], ["O", 0.4648, 0.9609, 0.4965], ["Hf", 0.9714, 0.8529, 0.1474], ["Si", 0.9497, 0.4449, 0.4993], ["O", 0.6994, 0.7207, 0.2791], ["Hf", 0.5095, 0.6719, 0.9735], ["O", 0.7473, 0.6084, 0.7296], ["O", 0.8247, 0.7096, 0.5247], ["O", 0.8184, 0.0664, 0.2924], ["O", 0.4452, 0.1051, 0.9837], ["O", 0.3128, 0.0128, 0.3409], ["O", 0.5679, 0.4603, 0.6432], ["Hf", 0.3513, 0.5051, 0.1172], ["O", 0.051, 0.4901, 0.589], ["O", 0.7923, 0.8693, 0.709], ["O", 0.8639, 0.5695, 0.9052], ["Hf", 0.6733, 0.5689, 0.564], ["O", 0.1144, 0.2156, 0.6063], ["Hf", 0.1811, 0.6195, 0.6388], ["Hf", 0.2044, 0.0612, 0.1995], ["O", 0.4196, 0.8606, 0.6815], ["Si", 0.0979, 0.0748, 0.6147], ["O", 0.6018, 0.3209, 0.8787], ["O", 0.6873, 0.7374, 0.9281], ["O", 0.884, 0.0444, 0.9244], ["O", 0.3091, 0.9192, 0.1202], ["O", 0.2665, 0.4663, 0.684], ["O", 0.8987, 0.8416, 0.313], ["O", 0.7308, 0.9154, 0.4734], ["Hf", 0.2423, 0.296, 0.7031], ["O", 0.6527, 0.9787, 0.9266], ["O", 0.7043, 0.2045, 0.0472], ["Hf", 0.4576, 0.7735, 0.5128], ["Hf", 0.2684, 0.7733, 0.2077], ["O", 0.0912, 0.5724, 0.9834], ["O", 0.5356, 0.62, 0.4398], ["O", 0.3999, 0.5322, 0.9475], ["Hf", 0.179, 0.8906, 0.4474], ["Hf", 0.5918, 0.1367, 0.8955], ["O", 0.3537, 0.6747, 0.6105], ["Hf", 0.3259, 0.9638, 0.9426], ["O", 0.0427, 0.0461, 0.7415], ["O", 0.7885, 0.4558, 0.11], ["Hf", 0.9221, 0.5303, 0.7375], ["O", 0.0266, 0.4503, 0.1482], ["O", 0.2141, 0.0998, 0.0197], ["O", 0.8031, 0.9282, 0.1187], ["O", 0.4096, 0.81, 0.9013], ["Si", 0.0752, 0.5927, 0.1288], ["Hf", 0.7231, 0.9132, 0.2933], ["O", 0.1275, 0.8864, 0.2754], ["O", 0.9959, 0.3989, 0.813], ["O", 0.2204, 0.9983, 0.5848], ["O", 0.2442, 0.7113, 0.7899], ["O", 0.8966, 0.2476, 0.2224], ["Hf", 0.8518, 0.1158, 0.0998], ["O", 0.1003, 0.1496, 0.306], ["O", 0.3213, 0.2008, 0.1849], ["O", 0.5539, 0.1004, 0.7323], ["Hf", 0.0618, 0.3758, 0.9712], ["Hf", 0.0946, 0.7421, 0.9038], ["O", 0.1301, 0.7445, 0.5201], ["O", 0.0267, 0.0181, 0.1102], ["O", 0.4969, 0.1576, 0.3666], ["O", 0.963, 0.5263, 0.3809], ["O", 0.3783, 0.3129, 0.8326], ["Hf", 0.6428, 0.3828, 0.0499], ["O", 0.8344, 0.4665, 0.5846], ["Hf", 0.4588, 0.288, 0.2584], ["Hf", 0.3202, 0.2434, 0.9895], ["O", 0.2304, 0.3883, 0.048], ["Hf", 0.8564, 0.6762, 0.3507], ["O", 0.9585, 0.6584, 0.1915], ["Hf", 0.9509, 0.149, 0.3796], ["O", 0.1548, 0.9106, 0.9094], ["O", 0.0203, 0.0249, 0.4996], ["O", 0.7429, 0.5171, 0.3774], ["Hf", 0.0617, 0.0829, 0.912], ["O", 0.204, 0.589, 0.201], ["O", 0.3589, 0.2145, 0.6066], ["Si", 0.4557, 0.0213, 0.3648], ["O", 0.4863, 0.6453, 0.7883], ["O", 0.4152, 0.4593, 0.2842], ["O", 0.3239, 0.7852, 0.3826], ["O", 0.3085, 0.0625, 0.7989], ["O", 0.4589, 0.3417, 0.0794], ["O", 0.9386, 0.8072, 0.9621], ["O", 0.1236, 0.7531, 0.0895], ["Hf", 0.8826, 0.414, 0.2449], ["O", 0.1622, 0.2506, 0.8713], ["O", 0.5473, 0.9452, 0.2842], ["Hf", 0.4912, 0.447, 0.7998], ["O", 0.6289, 0.526, 0.9129], ["O", 0.6217, 0.7512, 0.5936], ["O", 0.3935, 0.6896, 0.1175], ["Si", 0.7481, 0.8244, 0.5809], ["O", 0.621, 0.3639, 0.2415], ["O", 0.5607, 0.5556, 0.1149], ["Si", 0.7358, 0.614, 0.8727], ["O", 0.0365, 0.6634, 0.7479]]}, "structure_after_r2scan": {"lattice_angstrom": [[11.209, 0.034, -0.093], [0.034, 11.385, -0.174], [-0.093, -0.174, 11.305]], "sites_fractional": [["Hf", 0.3976, 0.0633, 0.6577], ["O", 0.9703, 0.2261, 0.0017], ["Hf", 0.5937, 0.55, 0.286], ["Si", 0.3897, 0.7485, 0.7587], ["Hf", 0.7896, 0.8853, 0.8884], ["O", 0.9308, 0.322, 0.4325], ["O", 0.4648, 0.968, 0.5018], ["Hf", 0.975, 0.8525, 0.147], ["Si", 0.9599, 0.4491, 0.4915], ["O", 0.6982, 0.7179, 0.2749], ["Hf", 0.5136, 0.6676, 0.9728], ["O", 0.7607, 0.6101, 0.735], ["O", 0.829, 0.7115, 0.5231], ["O", 0.8146, 0.0664, 0.2937], ["O", 0.4484, 0.1062, 0.9884], ["O", 0.31, 0.0178, 0.3471], ["O", 0.575, 0.4631, 0.6431], ["Hf", 0.3512, 0.5055, 0.1141], ["O", 0.0705, 0.4844, 0.5789], ["O", 0.7991, 0.8707, 0.7108], ["O", 0.8657, 0.5236, 0.9019], ["Hf", 0.6774, 0.5712, 0.5666], ["O", 0.0944, 0.2163, 0.6042], ["Hf", 0.1903, 0.6227, 0.6356], ["Hf", 0.2051, 0.0659, 0.2026], ["O", 0.4222, 0.8654, 0.685], ["Si", 0.0886, 0.0756, 0.6132], ["O", 0.5816, 0.3149, 0.8784], ["O", 0.7012, 0.72, 0.9389], ["O", 0.8795, 0.036, 0.9243], ["O", 0.3152, 0.9248, 0.126], ["O", 0.2907, 0.4744, 0.6892], ["O", 0.8978, 0.8413, 0.3122], ["O", 0.7278, 0.9119, 0.4737], ["Hf", 0.2181, 0.312, 0.7081], ["O", 0.6432, 0.9668, 0.92], ["O", 0.7035, 0.2034, 0.0413], ["Hf", 0.4624, 0.7811, 0.5149], ["Hf", 0.2718, 0.7784, 0.2056], ["O", 0.0879, 0.5735, 0.9885], ["O", 0.5408, 0.6247, 0.4403], ["O", 0.397, 0.5318, 0.9434], ["Hf", 0.1774, 0.8913, 0.4483], ["Hf", 0.5934, 0.1313, 0.8952], ["O", 0.3599, 0.6798, 0.608], ["Hf", 0.329, 0.9629, 0.9484], ["O", 0.0348, 0.0456, 0.7385], ["O", 0.7779, 0.461, 0.1153], ["Hf", 0.9357, 0.5257, 0.7354], ["O", 0.0179, 0.4449, 0.1484], ["O", 0.2121, 0.098, 0.0226], ["O", 0.8017, 0.9248, 0.1159], ["O", 0.4154, 0.8101, 0.9046], ["Si", 0.0706, 0.5797, 0.1332], ["Hf", 0.7228, 0.9139, 0.2925], ["O", 0.1257, 0.8883, 0.2766], ["O", 0.0479, 0.4087, 0.7959], ["O", 0.2153, 0.0022, 0.5879], ["O", 0.249, 0.7146, 0.7886], ["O", 0.8939, 0.2433, 0.2208], ["Hf", 0.8508, 0.112, 0.0985], ["O", 0.0989, 0.1524, 0.3112], ["O", 0.319, 0.2039, 0.1886], ["O", 0.5514, 0.1062, 0.7293], ["Hf", 0.0584, 0.3737, 0.9688], ["Hf", 0.101, 0.7433, 0.9069], ["O", 0.1335, 0.745, 0.5205], ["O", 0.0241, 0.0201, 0.1123], ["O", 0.4934, 0.1639, 0.3731], ["O", 0.9676, 0.5287, 0.3746], ["O", 0.3582, 0.3173, 0.8335], ["Hf", 0.6337, 0.3795, 0.0448], ["O", 0.8475, 0.4737, 0.5807], ["Hf", 0.4574, 0.2924, 0.2631], ["Hf", 0.3179, 0.2387, 0.9855], ["O", 0.2249, 0.3861, 0.0469], ["Hf", 0.8585, 0.6779, 0.3482], ["O", 0.9649, 0.6636, 0.1891], ["Hf", 0.9492, 0.1514, 0.3822], ["O", 0.1557, 0.9119, 0.9046], ["O", 0.0147, 0.0205, 0.4952], ["O", 0.7459, 0.5168, 0.3769], ["Hf", 0.0591, 0.0793, 0.9099], ["O", 0.2024, 0.5923, 0.1992], ["O", 0.3359, 0.2193, 0.6174], ["Si", 0.4546, 0.0274, 0.3709], ["O", 0.4883, 0.6452, 0.7879], ["O", 0.4149, 0.4648, 0.2844], ["O", 0.3266, 0.7907, 0.3841], ["O", 0.3112, 0.0621, 0.8087], ["O", 0.4531, 0.3411, 0.0822], ["O", 0.9404, 0.7994, 0.9602], ["O", 0.1345, 0.7703, 0.0838], ["Hf", 0.8706, 0.4084, 0.2477], ["O", 0.1546, 0.239, 0.8723], ["O", 0.5454, 0.9499, 0.2879], ["Hf", 0.472, 0.4477, 0.7879], ["O", 0.6265, 0.5179, 0.9068], ["O", 0.6264, 0.7524, 0.601], ["O", 0.3954, 0.69, 0.1165], ["Si", 0.7521, 0.8254, 0.5819], ["O", 0.622, 0.3621, 0.2427], ["O", 0.5542, 0.5488, 0.1119], ["Si", 0.7429, 0.5948, 0.8764], ["O", 0.04, 0.6618, 0.746]]}, "run_times": ["r²SCAN and HSE06 on the channel's crystal in our DFT code (8 atoms): 44 s on 16 vCPUs (Intel Xeon).", "melt, quench and vibrations of the glass with PET-MAD, 6 runs (105 atoms): 2,193 to 2,435 s each on 4 vCPUs (AMD EPYC).", "r²SCAN relaxation of the glass in our DFT code, 6 runs (105 atoms): 224 to 977 s each on 16 vCPUs (AMD EPYC, Intel Xeon).", "levels of the glass in our DFT code, once with HSE06 and twice with dielectric-dependent PBE0, 6 runs (105 atoms): 405 to 776 s each on 16 vCPUs (AMD EPYC, Intel Xeon).", "melt and quench of the insulator on the channel with PET-MAD, 10 runs (224 atoms): 587 to 1,553 s each on 16 vCPUs (AMD EPYC, Intel Xeon).", "r²SCAN relaxation of the stack in our DFT code, 10 runs (224 atoms): 301 to 826 s each on 16 vCPUs (AMD EPYC, Intel Xeon)."]}